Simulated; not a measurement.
{"formula": "CoMnN2", "space_group": "I-42d", "property": "Bader charges", "method": {"name": "r²SCAN, with Bader's analysis of the density", "program": "our DFT code", "known_error": "In our tests on over 100 crystals, our DFT code's and VASP's mean charges of an element differed by 0.01 e in the median, and by about 0.3 e at most, in perchlorates, where our DFT code's match a calculation with all the electrons."}, "notes": ["A Bader charge is not an oxidation state: in a salt it's usually smaller, and in an alloy it also counts how the atoms share the space.", "Our own script averages the atoms' charges, and gives any maximum of the density on a bond between two like atoms of a non-metal or metalloid to those atoms.", "Electrons between the atoms, as in an electride, count as an atom's unless the density has a maximum there.", "The remaining notes are on the crystal's structure and ground state.", "r²SCAN can give a metal moments that are too large, or that the real one lacks, and can choose the wrong order.", "r²SCAN puts the magnetic metals Cr, Fe and Co too low in energy beside many of their compounds, so this crystal's energy above the hull may be too high."], "values": {"mean_charges_e": {"Co": 1.11, "Mn": 1.5, "N": -1.3}, "mean_basin_volumes_Å3": {"Co": 9.7, "Mn": 8.7, "N": 11.3}}, "structure": {"cell": {"a": 4.33, "c": 8.751}, "sites": [["Co", "4a", 0, 0, 0], ["Mn", "4b", 0, 0, 0.5], ["N", "8d", 0.2638, 0.25, 0.125]], "relaxed_in": "r²SCAN", "starting_structure": "a calculated one from the Alexandria database"}, "ground_state": {"method": "r²SCAN", "program": "our DFT code", "energy_above_hull_meV_per_atom": 52, "magnetic_order": "ferrimagnetic"}, "run_times": {"this_property": ["Our DFT code, r²SCAN single point with Bader charges (8 atoms, 1,024 k-points, spin-polarised): 58 s on 4 vCPUs (AMD EPYC)."]}}